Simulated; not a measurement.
{"formula": "AcIrF7", "space_group": "P2_1", "property": "Mössbauer parameters", "of": {"nucleus": "193Ir"}, "method": {"name": "r²SCAN", "program": "dft", "known_error": "These runs use the DFT code's usual PAW data, as the ground state did."}, "notes": ["The hyperfine field rests on the calculated magnetic order, leaves out its orbital and dipolar parts, which can be as large, and isn't given as a value. It has hardly been tested at this nucleus, and may be several times off.", "Spin–orbit coupling is left out, which can move the gradients at and beside Ir. In our tests it moved some heavy elements' by next to nothing, and Bi's in Bi₂Se₃ by over half.", "The gradients are those of the magnetic state, whose order, uneven filling of the orbitals or slight distortion can give a site a gradient or an asymmetry that the structure's symmetry forbids.", "The gradient at Ir depends on how its open d shell is filled, which spin–orbit coupling, left out here, can change. In our tests on four salts of Fe with nearly degenerate d orbitals, the splittings were mostly 1.6 to 3 times too large.", "The remaining notes are on the crystal's structure and ground state.", "The magnetic orders were compared without spin–orbit coupling, which is strong on Ir, and can change which is lowest.", "r²SCAN can choose the wrong magnetic order, or give one to a crystal that really has none."], "caution": "The crystal's structure or ground state is in some doubt; see the notes after the results.", "values": {"sites": {"Ir": {"isomer_shift_mm_per_s": -1.78, "quadrupole_splitting_mm_per_s": -6.82, "Vzz_1e21_V_per_m2": -44.2, "asymmetry": 0.01, "Vzz_axis": "towards a neighbouring F", "contact_hyperfine_field_T": null}}}, "structure": {"cell": {"a": 6.526, "b": 5.502, "c": 8.596, "beta": 100.7}, "sites": [["Ac", "2a", 0.1704, 0, 0.1872], ["Ir", "2a", 0.3009, 0.0092, 0.7188], ["F", "2a", 0.0428, 0.8188, 0.715], ["F", "2a", 0.0809, 0.6266, 0.0405], ["F", "2a", 0.1319, 0.2972, 0.7082], ["F", "2a", 0.2515, 0.9917, 0.4925], ["F", "2a", 0.3546, 0.0338, 0.9469], ["F", "2a", 0.4444, 0.6992, 0.2841], ["F", "2a", 0.5242, 0.225, 0.2649]], "relaxed_in": "r²SCAN", "starting_structure": "a guess, made by putting other elements into another crystal's structure, and relaxing or resizing it with learned potentials"}, "ground_state": {"method": "r²SCAN", "program": "dft", "energy_above_hull_meV_per_atom": 0, "magnetic_order": "ferromagnetic", "kind_of_order_is_decided_in_this_method": false}, "notes_on_the_results": {"notes": ["The parameters are for atoms at rest. Velocities are for the γ ray of 73 keV. The splitting has the sign of eQVzz, for the ground level's tabulated quadrupole moment Q of +751 mb (Stone, IAEA, INDC(NDS)-0833, 2021).", "At Ir the calculation gives a contact hyperfine field of −48.4 T, counted as positive along the crystal's net spin moment.", "By Löwdin's projections in the DFT code, Ir's d orbitals hold 6.69 electrons, and dxy + dx²−y² − (dxz + dyz)/2 − dz² is −0.67, with z along the axis of Vzz. These counts move charge from anions to cations, so they compare only between sites with like neighbours, and to about 0.03 electron. A positive imbalance makes Vzz more positive, but uneven p orbitals, which aren't counted, often outweigh it.", "The isomer shift is against Ir metal, from the density at the nucleus by a straight line that is fitted to the measured shifts of 7 sites. So few sites make the known error itself unsure, and five of them are complex ions, which we calculated in salts of our own choice.", "The remaining notes are on the crystal's structure and ground state.", "The magnetic order is undecided, since the lowest states are too close to rank with confidence.", "Without a U, the gap in r²SCAN of a compound with moments on an open d shell can be several times too narrow.", "We don't give the band gap with spin–orbit coupling, which is in doubt."]}, "run_times": {"this_property": ["r²SCAN single point with electric field gradients (18 atoms, 140 k-points, spin-polarised): 4.5 min on 4 vCPUs (Intel Xeon).", "r²SCAN single point (18 atoms, 140 k-points, spin-polarised): 76 s on 16 vCPUs (Intel Xeon).", "Together these used 38 vCPU-minutes."]}}